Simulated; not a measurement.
{"formula": "Mg4Zr3", "space_group": "I4/mmm", "property": "magnetic moments under pressure", "method": {"name": "r²SCAN, from cells of slightly less and more volume with the shape and atoms relaxed, at 0 K", "program": "dft", "known_error": "In our tests of r²SCAN on three strongly magnetic metals, the net moment's fall with pressure was within 12% of the measured one in two of them, but three times too small in YFe₂, and in 29 crystals whose d ln m/d ln V was 1 or more, another meta-GGA found no magnetic order in half, and typically differed by a factor of two in the rest."}, "notes": ["The remaining notes are on the crystal's structure and ground state.", "r²SCAN can give a metal moments that are too large, or that the real one lacks, and can choose the wrong order."], "caution": "The crystal's structure or ground state is in some doubt; see the notes after the results.", "structure": {"cell": {"a": 3.162, "c": 31.581}, "sites": [["Mg", "4e", 0, 0, 0.14], ["Mg", "4e", 0, 0, 0.4293], ["Zr", "2a", 0, 0, 0], ["Zr", "4e", 0, 0, 0.2856]], "relaxed_in": "r²SCAN", "starting_structure": "a calculated one from the Alexandria database"}, "values": {"log_moment_slope_with_log_volume": null, "hydrostatic_bulk_modulus_GPa": null}, "ground_state": {"method": "r²SCAN", "program": "dft", "energy_above_hull_meV_per_atom": 11, "magnetic_order": "ferromagnetic", "kind_of_order_is_decided_in_this_method": false}, "notes_on_the_results": {"notes": ["The moments end in another state, even with no strain, so the numbers that follow may be far off, and don't count as results. With 2% less and more volume (steps of 0.02 in ln V), and the shape and atoms relaxed, in the same magnetic order, the pressure changes by +1.24 and −1.14 GPa, which is a bulk modulus of 59.5 GPa. Each 1% of volume changes a by 0.25% and c by 0.51%. The integral of the spin density's size, which is 0.15 μB per atom, changes by −1.67% when squeezed and by +0.65% when stretched. Those make no single slope, as where the spin state changes. The squeezed side alone gives a d ln m/d ln V of 0.84 and the stretched side 0.32, and neither counts as a result.", "The remaining notes are on the crystal's structure and ground state.", "The magnetic order is undecided, since the lowest states are too close to rank with confidence."]}, "run_times": {"this_property": ["r²SCAN relaxation in a fixed cell, 7 runs (7 atoms, 576 k-points, spin-polarised): from 14 s (1 step) to 30 s (4 steps) on 16 vCPUs (AMD EPYC), summing to 2.4 min."]}}